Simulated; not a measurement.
{"formula": "AgIr(SO4)2", "space_group": "C2/m", "property": "phonon spectrum", "method": {"name": "harmonic phonons by finite displacements in r²SCAN", "program": "Our DFT code for the forces and phonopy 4.13 for the interpolation, with our own scripts for the force constants and sums", "known_error": "In our tests of r²SCAN, 11 of 136 crystals with a measured structure had an imaginary mode, and in 7 crystals whose lowest mode was at 20i to 73i cm⁻¹, VASP's lay within 9 cm⁻¹ of it."}, "notes": ["The force constants are from frozen waves at 6 distinct wavevectors, on a superlattice that is at least 9 Å across.", "The LO–TO splitting is from Born charges and ε∞ found by perturbation theory in our DFT code with r²SCAN.", "The zone's boundary is listed only where a wave doubles the cell.", "The dispersion's lines are in the reciprocal axes of the conventional cell, and run from Γ up to the wave that doubles the primitive cell. A point with * is interpolated, which is least sure for the lowest branches, and can make a real mode imaginary. At ζ = 0 the longitudinal modes have their shift for that direction. On a superlattice under 10 Å across, a low mode with * can be off by half or more, as one was in our test of HfVGe.", "A negative frequency is an imaginary one.", "Wavevectors q are in the reciprocal axes of the conventional cell.", "The values leave out spin–orbit coupling.", "The remaining notes are on the crystal's structure and ground state.", "r²SCAN puts Cu's and Ag's filled d levels too high, so such a compound's gap is typically 0.8 to 1.5 eV too narrow, and can close."], "caution": "Some of these results are doubtful; see the notes after them.", "structure": {"cell": {"a": 7.971, "b": 5.164, "c": 7.334, "beta": 93.21}, "sites": [["Ag", "2a", 0, 0, 0], ["Ir", "2c", 0, 0, 0.5], ["S", "4i", 0.3666, 0, 0.7143], ["O", "4i", 0.2544, 0, 0.5464], ["O", "4i", 0.2884, 0, 0.8865], ["O", "8j", 0.0209, 0.2643, 0.2932]], "relaxed_in": "r²SCAN", "starting_structure": "a calculated one, made by putting other elements into a structure from the Materials Project or the Crystallography Open Database and relaxing it with the learned potential PET-OMat"}, "values": {"has_imaginary_modes": true, "most_imaginary_frequency_cm-1": -50, "most_imaginary_at": "q = (0, 0, 1/2)", "highest_frequency_cm-1": 1284, "optical_frequencies_at_gamma_cm-1": [-27, 50, 60, 118, 122, 125, 184, 206, 213, 218, 269, 277, 301, 351, 392, 423, 443, 507, 508, 569, 579, 582, 586, 691, 697, 914, 926, 961, 981, 1025, 1090, 1226, 1283], "frequencies_at_zone_boundary_cm-1": {"q = (0, 0, 1/2)": [-50, 26, 40, 50, 61, 70, 113, 123, 132, 179, 206, 206, 218, 275, 282, 298, 351, 394, 426, 443, 504, 510, 571, 577, 582, 586, 691, 709, 912, 930, 961, 983, 1033, 1090, 1277, 1284], "q = (1, 0, 0)": [-28, 45, 46, 93, 97, 114, 138, 140, 144, 172, 178, 211, 230, 245, 258, 332, 332, 351, 427, 446, 485, 521, 573, 583, 589, 598, 685, 712, 922, 939, 965, 989, 1048, 1135, 1248, 1258], "q = (1, 0, 1/2)": [-27, 62, 71, 90, 94, 99, 128, 137, 145, 175, 177, 219, 226, 251, 254, 331, 332, 350, 425, 448, 487, 519, 576, 581, 590, 596, 681, 714, 920, 936, 966, 992, 1050, 1129, 1238, 1268], "q = (1/2, 1/2, 0)": [44, 55, 63, 104, 111, 111, 123, 148, 175, 183, 189, 226, 233, 254, 275, 300, 330, 354, 420, 427, 505, 529, 576, 580, 585, 599, 680, 699, 925, 932, 956, 1027, 1041, 1133, 1248, 1252], "q = (1/2, 1/2, 1/2)": [50, 56, 61, 86, 108, 125, 129, 146, 170, 188, 190, 225, 235, 248, 276, 300, 335, 352, 422, 425, 504, 529, 574, 579, 585, 600, 684, 695, 923, 942, 956, 1026, 1033, 1121, 1249, 1256]}, "dispersion_cm-1": {"(ζ, 0, 0)": {"ζ = 0": [-27, 0, 0, 0, 50, 66, 118, 123, 125, 195, 206, 213, 218, 269, 286, 301, 351, 392, 423, 446, 507, 508, 569, 579, 582, 593, 691, 698, 914, 941, 961, 981, 1090, 1130, 1230, 1283], "ζ = 5/12*": [-49, -29, -15, 52, 59, 76, 116, 127, 132, 198, 200, 216, 233, 262, 264, 312, 352, 371, 432, 441, 497, 515, 562, 581, 588, 598, 694, 700, 917, 939, 960, 984, 1065, 1146, 1236, 1273], "ζ = 1/2*": [-47, -14, -7, 54, 63, 84, 116, 128, 137, 194, 197, 219, 238, 254, 261, 315, 352, 363, 434, 440, 495, 517, 562, 581, 589, 599, 692, 703, 918, 939, 959, 985, 1060, 1147, 1239, 1269], "ζ = 1": [-28, 45, 46, 93, 97, 114, 138, 140, 144, 172, 178, 211, 230, 245, 258, 332, 332, 351, 427, 446, 485, 521, 573, 583, 589, 598, 685, 712, 922, 939, 965, 989, 1048, 1135, 1248, 1258]}, "(0, ζ, 0)": {"ζ = 0": [-27, 0, 0, 0, 60, 63, 118, 122, 125, 184, 206, 213, 219, 277, 295, 301, 351, 392, 423, 443, 508, 512, 569, 582, 584, 586, 691, 697, 926, 961, 981, 1025, 1083, 1090, 1226, 1283], "ζ = 1/2*": [32, 52, 61, 75, 100, 122, 128, 152, 177, 179, 219, 222, 229, 250, 284, 289, 334, 349, 418, 431, 506, 526, 579, 583, 587, 590, 688, 691, 924, 930, 954, 1047, 1062, 1103, 1243, 1258], "ζ = 1": [-28, 45, 46, 93, 97, 114, 138, 140, 144, 172, 178, 211, 230, 245, 258, 332, 332, 351, 427, 446, 485, 521, 573, 583, 589, 598, 685, 712, 922, 939, 965, 989, 1048, 1135, 1248, 1258]}, "(0, 0, ζ)": {"ζ = 0": [-27, 0, 0, 0, 50, 60, 118, 125, 135, 184, 206, 213, 218, 269, 281, 301, 351, 394, 423, 445, 507, 508, 569, 579, 582, 586, 691, 709, 914, 930, 961, 981, 1033, 1090, 1278, 1283], "ζ = 1/4*": [-43, 16, 25, 45, 56, 61, 120, 124, 130, 181, 206, 209, 219, 272, 281, 300, 351, 394, 425, 444, 505, 510, 570, 578, 582, 586, 691, 709, 913, 930, 961, 982, 1033, 1090, 1278, 1284], "ζ = 1/2": [-50, 26, 40, 50, 61, 70, 113, 123, 132, 179, 206, 206, 218, 275, 282, 298, 351, 394, 426, 443, 504, 510, 571, 577, 582, 586, 691, 709, 912, 930, 961, 983, 1033, 1090, 1277, 1284]}}, "density_of_states": {"bin_width_cm-1": 100, "percent_of_modes": [13, 15, 14, 7, 6, 16, 5, 1, 0, 10, 5, 2, 6], "percent_imaginary": 0.7}, "mean_frequency_cm-1": null, "zero_point_energy_meV_per_atom": null, "vibrational_entropy_J_per_K_mol_atoms": null, "isochoric_heat_capacity_J_per_K_mol_atoms": null}, "ground_state": {"method": "r²SCAN", "program": "our DFT code", "energy_above_hull_meV_per_atom": 0, "magnetic_order": "none"}, "notes_on_the_results": {"notes": ["There are imaginary modes at 4 of the 6 wavevectors that were calculated. The lowest calculated mode is 50i cm⁻¹ at q = (0, 0, 1/2). It has 78% of its kinetic energy on O and 22% on Ag. O moves furthest. So the crystal would distort at 0 K, unless zero-point motion prevents it. Heat can make such a structure stable, which harmonic phonons can't show.", "The optical frequencies at Γ are without the shift of the longitudinal modes, which takes none above the highest.", "The sums over the modes don't count as values, since they need every mode to be real. With every imaginary mode, which is 0.7% of all, taken as a real one of the same size, the sums over the zone give a mean frequency of 481 cm⁻¹, a zero-point energy of 89.4 meV per atom, and at 298 K an entropy of 19.7 and a heat capacity of 16.4 J/(K·mol of atoms). The lowest gap in the spectrum runs from 394 to 416 cm⁻¹."]}, "run_times": {"this_property": ["Our DFT code, r²SCAN single point (12 atoms, 192 k-points): 17 s on 4 vCPUs (AMD EPYC).", "Our DFT code, r²SCAN single point, 100 runs: from 8 s (12 atoms, 192 k-points) to 23 s (24 atoms, 96 k-points) on 16 vCPUs (AMD EPYC), summing to 28 min.", "Our DFT code, r²SCAN DFPT permittivity and Born charges with their ground state (12 atoms, 96 k-points, further k-points of its own for the field's response): 25 s on 16 vCPUs (AMD EPYC).", "phonopy, phonon spectrum and thermal properties from given force constants (12 atoms): 4 s on 4 vCPUs (AMD EPYC).", "phonopy, phonon density of states from given force constants (12 atoms): 2 s on 4 vCPUs (AMD EPYC).", "phonopy, phonon dispersion from given force constants (12 atoms): 1 s on 4 vCPUs (AMD EPYC).", "Together these used 7.7 vCPU-hours."]}}